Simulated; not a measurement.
{"formula": "YCu4Ga8", "space_group": "I4/mmm", "property": "optical response and colour of a metal", "method": {"name": "r²SCAN", "program": "dft", "known_error": "In our tests on 21 metals, its reflectance near 633 nm missed the measured one by 4 percentage points in the median, but by 19 to 28 in copper, TiN and AuAl₂, and in an earlier test by 38 in VN."}, "notes": ["The spectrum is that of independent particles, without local fields or spin–orbit coupling. The free electrons' damping isn't calculated, but taken as 0.1 eV. The transitions between bands are smeared by 0.1 eV, and their lifetimes, which would smooth peaks and dips, are left out.", "A reflectance is a flat surface's at normal incidence, and the colour is that of its mirror reflection in daylight. They and ε are means over polarisations. The film is free-standing and has that mean ε, and the sunlight is AM1.5G. The sphere is far smaller than the wavelength, and a value for a range is a mean over photon energy.", "r²SCAN puts the filled d bands of Cu too high, so any transitions from them begin too low, in a true metal by some tenths of an eV.", "The lowest plasmon is taken as the first energy at which ε₁ rises through zero with an ε₂ under 2, or under 5 if that zero is sharp. The strongest peak of energy loss can lie far higher. Over 8 eV ε₁ often grazes zero, so the plasmon can be many eV wide, and another zero could have counted. Its energy hasn't been tested against measurement."], "values": {"unscreened_plasma_energy_of_free_electrons_eV": 5.49, "least_unscreened_plasma_energy_over_polarisations_eV": 5.43, "polarisation_of_plasmon_and_onset": "none, as they are those of the mean ε", "lowest_plasmon_eV": 14.74, "interband_onset_eV": null, "reflectance_percent": {"450 nm": 71, "550 nm": 72, "633 nm": 72, "650 nm": 72}, "permittivity_at_633_nm": {"ε1": -17, "ε2": 38}, "interband_ε2": {"0.5 eV": 108, "0.75 eV": 63, "1 eV": 54, "1.25 eV": 51, "1.5 eV": 55, "2 eV": 37, "3 eV": 16, "5 eV": 7.2}, "plasmonic_quality_−ε1/ε2_at_633_nm": 0.45, "colour_CIELAB": {"L*": 88, "a*": 0, "b*": 0, "C*": 1}, "sunlight_absorbed_by_an_opaque_piece_percent": 27, "daylight_through_a_10_nm_film_percent": 11, "width_of_hyperbolic_range_eV": 0.0, "absorption_of_a_small_sphere_in_water_um2_per_um3": {"400 to 700 nm": 8.4, "700 to 1350 nm": 2.7}, "mean_interband_ε2_from_800_to_2500_nm": 61}, "structure": {"cell": {"a": 8.72, "c": 5.211}, "sites": [["Y", "2a", 0, 0, 0], ["Cu", "8f", 0.25, 0.25, 0.25], ["Ga", "8i", 0.3468, 0, 0], ["Ga", "8j", 0.2823, 0.5, 0]], "relaxed_in": "r²SCAN", "starting_structure": "a calculated one from the Alexandria database"}, "ground_state": {"method": "r²SCAN", "program": "dft", "energy_above_hull_meV_per_atom": 57, "magnetic_order": "none"}, "notes_on_the_results": {"notes": ["The free electrons' plasma energy is 5.49 eV (5.4 across c and 5.6 along c). With the transitions between bands, the lowest plasmon lies at 14.74 eV, where the mean ε₁ rises through zero and ε₂, with the free electrons' part, is 0.38.", "The mean ε₂ of the transitions between bands is already over 1 at 0.3 eV, the lowest energy that is looked at, so no onset is given. A clear window, in which it stays under 1 just above the plasmon, is looked for only where the plasmon lies under 5 eV.", "The absorption of a small sphere of it in water has no strong, clear peak between 0.5 and 5 eV, but rises to 66 μm² per μm³ by 5 eV. The sphere's plasmon needs ε₁ near −3.5 and a small ε₂.", "From 1.17 eV to 1.37 eV, ε₁ is negative for one polarisation and positive for another. But to count as hyperbolic it has to be larger in size than ε₂ in both, and no such range is 0.05 eV wide. Within that stretch it comes nearest at 1.28 eV, where ε is −10 + 51i across c and 4.0 + 54i along c."]}, "run_times": {"this_property": ["r²SCAN single point with independent-particle optics (13 atoms, 320 k-points, 80-point k-mesh for the optics, 163 bands, k·p interpolation between the k-points): 3.2 min on 4 vCPUs (Intel Xeon)."]}}